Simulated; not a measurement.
{"formula": "FrAt2", "space_group": "C2/m", "property": "spin–orbit splittings at the band edges", "method": {"name": "r²SCAN with spin–orbit coupling", "program": "dft", "known_error": "In our tests on 11 semiconductors with no atom heavier than tellurium, r²SCAN's split-off energies were typically 5% under the measured ones (in Carrier and Wei, arXiv:cond-mat/0403409), while its gaps are usually too narrow, and its spin splittings have had only one test against measurement (Sakano et al., arXiv:1205.3005)."}, "notes": ["The bands, and so the gap, were made self-consistent with spin–orbit coupling, with no atom moved.", "The crystal has an inversion, which with time reversal keeps every level twofold, so no band's spins are split.", "Coordinates of k are in the reciprocal axes of the conventional cell.", "The remaining notes are on the crystal's structure and ground state.", "Nearly all the compounds of At and Fr from which the hull is built are copies of like elements' compounds, so a missing competing phase is likelier than usual.", "Spin–orbit coupling, left out unless a result names it, is strong in At. In our r²SCAN tests it raised four astatides' formation energies by 0.2 eV per At atom, lowered KAtF₄'s by as much, and narrowed the astatides' gaps by up to 0.9 eV.", "The ground state's two gaps alone don't show whether spin–orbit coupling has inverted the bands.", "The gap in r²SCAN+rVV10 is typically 20 to 30% too narrow, by our tests.", "With spin–orbit coupling a gap in r²SCAN+rVV10 is usually too narrow, unless the bands are inverted, so it needn't be nearer the real one than the gap without."], "caution": "Some of these results are doubtful; see the notes after them.", "structure": {"cell": {"a": 10.141, "b": 7.327, "c": 9.897, "beta": 91.73}, "sites": [["Fr", "4i", 0.2352, 0, 0.2619], ["At", "4i", 0.1421, 0, 0.6497], ["At", "4i", 0.3883, 0, 0.889]], "relaxed_in": "r²SCAN+rVV10", "starting_structure": "a guess, made by putting other elements into another crystal's structure, with its cell estimated from like compounds, by learned potentials and a fit to DFT's volumes"}, "values": {"r²SCAN_gap_without_the_coupling_eV": 1.11, "r²SCAN_gap_with_the_coupling_eV": 0.91, "valence_top_at": "near k = (0.71, 0, −0.22)", "conduction_bottom_at": "near k = (0.25, 0, 0.26)", "valence_spin_splitting_meV": 0, "valence_spin_splitting_coefficient_α_eV_Å": 0, "conduction_spin_splitting_meV": 0, "conduction_spin_splitting_coefficient_α_eV_Å": 0}, "ground_state": {"method": "r²SCAN+rVV10", "program": "dft", "energy_above_hull_meV_per_atom": 52, "magnetic_order": "none"}, "notes_on_the_results": {"notes": ["In so narrow a gap the coupling may have inverted the bands, which this calculation doesn't check.", "Without the coupling, neither edge is a threefold level that lies clear of the other bands, so no split-off energy is given.", "The remaining notes are on the crystal's structure and ground state.", "Another structure of this formula, one built by analogy with a form of CsBr₂, in space group C2/m too but with its atoms arranged differently, lies 16 meV per atom below the crystal."]}, "run_times": {"this_property": ["r²SCAN single point, 2 runs (6 atoms): 23 s (30 k-points) and 43 s (100 k-points) on 4 vCPUs (Intel Xeon).", "r²SCAN single point with band energies, 2 runs (6 atoms, 30 k-points): 47 s (bands at 28 k-points) and 67 s (bands at 72 k-points) on 4 vCPUs (Intel Xeon).", "r²SCAN+SOC single point with band energies (6 atoms, 30 k-points, with a search for the band edges over many further k-points): 18 min on 16 vCPUs (Intel Xeon).", "Together these used 5.1 vCPU-hours."]}}